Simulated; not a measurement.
{"formula": "C6H3ClN2O5", "space_group": "P2_1", "property": "orbital make-up of the electronic states", "method": {"name": "r²SCAN+rVV10, with Löwdin's projections of the states", "program": "our DFT code", "known_error": "In our tests on 61 crystals, our DFT code and VASP agreed within 0.05 eV on a centre and 1 point on a share nine times in ten, but another choice of orbitals often changes a share by 10 to 60% of itself, and typically moves a centre by 0.1 eV, or by 0.3 for an early metal's d and 0.7 for a metal's p."}, "notes": ["Our DFT code projects the states on free atoms' orbitals, made orthogonal by Löwdin's method, and our own script averages over energy, so counts and shares are approximate.", "A shell's centre is the mean energy of the middle 80% of its filled states, over all its element's atoms, and its marks are the means around their 10% and 90% points. Its count includes its share of the bonds, so a formally empty shell has one too.", "Energies are from the valence-band top, and states are counted down to −12 eV. A shell may have gaps between its marks, so its centre is a mean and needn't be a level. Weight in a distant band can pull a mark far out, and the centre too.", "The shares of the highest filled and the lowest empty state are means over any states that are degenerate with them. Those within 0.3 eV can differ, since a flatter band nearby can outweigh that state.", "The rest of the states lies in shells that aren't named, such as most elements' outer s, or in no orbital, as between the atoms."], "caution": "Some of these results are doubtful; see the notes after them.", "values": {"filled_shells": {"C 2p": {"electrons_per_atom": 2.5, "centre_eV": -5.34, "lower_mark_eV": -9.2, "upper_mark_eV": -1.3}, "H 1s": {"electrons_per_atom": 0.5, "centre_eV": -6.56, "lower_mark_eV": -10.1, "upper_mark_eV": -4.2}, "O 2p": {"electrons_per_atom": 4.4, "centre_eV": -4.19, "lower_mark_eV": -8.9, "upper_mark_eV": -1.6}, "N 2p": {"electrons_per_atom": 1.8, "centre_eV": -8.16, "lower_mark_eV": -8.8, "upper_mark_eV": -6.8}, "Cl 3p": {"electrons_per_atom": 5.0, "centre_eV": -2.99, "lower_mark_eV": -6.3, "upper_mark_eV": -1.2}}, "shares_within_0.3_eV_of_the_valence_band_top_percent": {"C 2p": 54, "Cl 3p": 23, "O 2p": 20, "N 2p": 1, "the rest": 1}, "shares_within_0.3_eV_of_the_conduction_band_bottom_percent": {"O 2p": 40, "C 2p": 33, "N 2p": 24, "the rest": 2}, "shares_of_the_highest_filled_state_percent": {"C 2p": 55, "Cl 3p": 24, "O 2p": 19, "N 2p": 1, "the rest": 1}, "shares_of_the_lowest_empty_state_percent": {"O 2p": 39, "C 2p": 34, "N 2p": 24, "the rest": 3}}, "structure": {"cell": {"a": 7.207, "b": 5.906, "c": 9.645, "beta": 112.04}, "sites": [["C", "2a", 0.0624, 0, 0.2916], ["C", "2a", 0.0949, 0.158, 0.1922], ["C", "2a", 0.1811, 0.8088, 0.3425], ["C", "2a", 0.2486, 0.1008, 0.1413], ["C", "2a", 0.335, 0.768, 0.2938], ["C", "2a", 0.3659, 0.9096, 0.1897], ["H", "2a", 0.1237, 0.8324, 0.8161], ["H", "2a", 0.1525, 0.695, 0.42], ["H", "2a", 0.4796, 0.8712, 0.1452], ["O", "2a", 0.0144, 0.8408, 0.8554], ["O", "2a", 0.1215, 0.4, 0.5682], ["O", "2a", 0.2136, 0.6977, 0.7075], ["O", "2a", 0.2396, 0.4371, 0.0172], ["O", "2a", 0.3479, 0.1371, 0.9426], ["N", "2a", 0.0992, 0.5329, 0.6579], ["N", "2a", 0.2808, 0.2354, 0.0264], ["Cl", "2a", 0.4897, 0.5388, 0.3622]], "relaxed_in": "r²SCAN+rVV10", "starting_structure": "a measured one from the Crystallography Open Database"}, "ground_state": {"method": "r²SCAN+rVV10", "program": "our DFT code", "energy_above_hull_meV_per_atom": 594, "magnetic_order": "none"}, "notes_on_the_results": {"notes": ["What a shell has below the lowest energy that is counted, as in the 2s bands of N, O and F, is left out, so its count can be short. That limit may run through a band here, so the marks and centres of H 1s may depend on it.", "The remaining notes are on the crystal's structure and ground state.", "Its volume ends 8% smaller than in the measured structure from which it began. The calculation leaves out thermal and zero-point expansion.", "In our tests on crystals of molecules, so narrow a gap in r²SCAN+rVV10 was typically 25 to 40% narrower than HSE06's, which may itself be too narrow."]}, "run_times": {"this_property": ["Our DFT code, r²SCAN+rVV10 single point with density of states (34 atoms, 60 k-points, 630-point k-mesh for the density of states): 83 s on 16 vCPUs (AMD EPYC)."]}}